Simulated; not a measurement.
{"material": "amorphous Sr₀.₈Nb₀.₂O₁.₃ on GaN", "family": "amorphous insulators on GaN and silicon carbide", "design": {"channel": "GaN", "host": "Sr", "guest": "Nb", "share": 0.2, "nitrogen": 0}, "what": "one periodic stack of amorphous Sr₀.₈Nb₀.₂O₁.₃ and GaN(0001), with two interfaces", "formula": "Ga120Nb10Sr40H18N120O74", "method": "Quenched from the melt with the learned potential PET-MAD, and partly relaxed in r²SCAN with the channel's inner planes held. The barriers use this stack's line-up, HSE06 edges for the channel, and dielectric-dependent PBE0 edges for the vibrating glass. The channel is two mirrored halves, whose backs are capped with hydrogen and face each other across a gap.", "check_against_measurements": {"summary": "Barriers for holes were compared with 18 photoemission values from three groups, mostly of simple oxides on GaN. A change of insulator within one group's values was 0.63 eV off, against 1.03 eV for predicting no change, but among the metal oxides alone it was hardly better than predicting no change. Barriers for electrons failed the same check (1.6 eV off, no better than no change), and oxynitrides, the interface's own dipole and the other properties are unchecked.", "properties": {"barrier for holes": {"bar": "missed, with an error in a change of 0.63 eV, where 0.5 was allowed and predicting no change gives 1.03", "least_change_taken_as_resolved": "0.65 eV"}}, "failed": {"barrier for electrons": "an error in a change of 1.63 eV, against a bar of 0.50 and 1.60 for predicting no change"}}, "known_limit": "Against 12 measured cases on GaN and SiC, ten of this method's conduction edges were within about 0.8 eV, as often high as low. MgO's was about 3 eV too low, and that of an oxide of Al and Ti 1.5 eV too high. So a change in the barrier for electrons between insulators was no better than predicting none.", "caveats": ["By our own rule, a cell is partly crystallised if its cations' strongest Bragg peak is over half a perfect crystal's. Glassy ones have 0.15 to 0.4 of it, and some lie between.", "The hybrid's gaps of these glasses can miss those of real films by about 2 eV either way. Silica's is 9.9 eV against a measured 8.9 (Afanas'ev and Stesmans, 2000), and MgO's barriers on GaN are 2.3 eV for holes and 0.1 for electrons, against a measured 1.2 and 2.8 (Supardan and colleagues, 2019)."], "quench_ps": 13.8, "partly_crystallised": false, "strongest_bragg_peak_of_the_cations": 0.281, "barriers_ev": {"electrons": 2.334, "holes": -0.457}, "r2scan_gap_at_one_k_point_ev": 0.596, "largest_force_left_ev_angstrom": 0.139, "structure_from_learned_potential": {"lattice_angstrom": [[9.567, 5.524, 0.0], [-9.567, 5.524, 0.0], [0.0, 0.0, 53.733]], "sites_fractional": [["Ga", 0.0043, 0.5047, 0.5132], ["Ga", 0.1665, 0.8449, 0.5223], ["Ga", 0.9924, 0.999, 0.521], ["Ga", 0.1727, 0.3337, 0.523], ["Ga", 0.3248, 0.6645, 0.5261], ["Ga", 0.3359, 0.1668, 0.5135], ["Ga", 0.5008, 0.5023, 0.5243], ["Ga", 0.6641, 0.8325, 0.5209], ["Ga", 0.507, 0.0003, 0.5248], ["Ga", 0.6702, 0.3331, 0.5252], ["Ga", 0.8393, 0.6712, 0.523], ["Ga", 0.836, 0.171, 0.5226], ["N", 0.1681, 0.6776, 0.5101], ["N", 0.3391, 0.0004, 0.5098], ["N", 0.1653, 0.1645, 0.5095], ["N", 0.3334, 0.5025, 0.5113], ["N", 0.493, 0.8277, 0.5112], ["N", 0.5048, 0.3357, 0.5106], ["N", 0.6698, 0.6656, 0.5109], ["N", 0.8289, 0.0031, 0.5094], ["N", 0.6698, 0.1696, 0.5109], ["N", 0.8335, 0.5016, 0.5103], ["N", 0.9994, 0.8369, 0.5093], ["N", 0.0071, 0.3367, 0.5098], ["Ga", 0.1707, 0.6709, 0.4732], ["Ga", 0.3347, 0.9976, 0.4731], ["Ga", 0.1643, 0.1663, 0.4727], ["Ga", 0.3338, 0.5012, 0.4749], ["Ga", 0.4985, 0.8324, 0.4747], ["Ga", 0.5038, 0.3369, 0.4735], ["Ga", 0.667, 0.6665, 0.4743], ["Ga", 0.8319, 0.0001, 0.4735], ["Ga", 0.6666, 0.1668, 0.4747], ["Ga", 0.8303, 0.5001, 0.4733], ["Ga", 0.9996, 0.8333, 0.4735], ["Ga", 0.0005, 0.3308, 0.4729], ["N", 0.0, 0.5, 0.4619], ["N", 0.1667, 0.8333, 0.4619], ["N", 0.0, 0.0, 0.4619], ["N", 0.1667, 0.3333, 0.4619], ["N", 0.3333, 0.6667, 0.4619], ["N", 0.3333, 0.1667, 0.4619], ["N", 0.5, 0.5, 0.4619], ["N", 0.6667, 0.8333, 0.4619], ["N", 0.5, 0.0, 0.4619], ["N", 0.6667, 0.3333, 0.4619], ["N", 0.8333, 0.6667, 0.4619], ["N", 0.8333, 0.1667, 0.4619], ["Ga", 0.0, 0.5, 0.4255], ["Ga", 0.1667, 0.8333, 0.4255], ["Ga", 0.0, 0.0, 0.4255], ["Ga", 0.1667, 0.3333, 0.4255], ["Ga", 0.3333, 0.6667, 0.4255], ["Ga", 0.3333, 0.1667, 0.4255], ["Ga", 0.5, 0.5, 0.4255], ["Ga", 0.6667, 0.8333, 0.4255], ["Ga", 0.5, 0.0, 0.4255], ["Ga", 0.6667, 0.3333, 0.4255], ["Ga", 0.8333, 0.6667, 0.4255], ["Ga", 0.8333, 0.1667, 0.4255], ["N", 0.1667, 0.6667, 0.4136], ["N", 0.3333, 1.0, 0.4136], ["N", 0.1667, 0.1667, 0.4136], ["N", 0.3333, 0.5, 0.4136], ["N", 0.5, 0.8333, 0.4136], ["N", 0.5, 0.3333, 0.4136], ["N", 0.6667, 0.6667, 0.4136], ["N", 0.8333, 1.0, 0.4136], ["N", 0.6667, 0.1667, 0.4136], ["N", 0.8333, 0.5, 0.4136], ["N", 0.0, 0.8333, 0.4136], ["N", 1.0, 0.3333, 0.4136], ["Ga", 0.1667, 0.6667, 0.3772], ["Ga", 0.3333, 1.0, 0.3772], ["Ga", 0.1667, 0.1667, 0.3772], ["Ga", 0.3333, 0.5, 0.3772], ["Ga", 0.5, 0.8333, 0.3772], ["Ga", 0.5, 0.3333, 0.3772], ["Ga", 0.6667, 0.6667, 0.3772], ["Ga", 0.8333, 1.0, 0.3772], ["Ga", 0.6667, 0.1667, 0.3772], ["Ga", 0.8333, 0.5, 0.3772], ["Ga", 0.0, 0.8333, 0.3772], ["Ga", 1.0, 0.3333, 0.3772], ["N", 0.0, 0.5, 0.3652], ["N", 0.1667, 0.8333, 0.3652], ["N", 0.0, 0.0, 0.3652], ["N", 0.1667, 0.3333, 0.3652], ["N", 0.3333, 0.6667, 0.3652], ["N", 0.3333, 0.1667, 0.3652], ["N", 0.5, 0.5, 0.3652], ["N", 0.6667, 0.8333, 0.3652], ["N", 0.5, 0.0, 0.3652], ["N", 0.6667, 0.3333, 0.3652], ["N", 0.8333, 0.6667, 0.3652], ["N", 0.8333, 0.1667, 0.3652], ["Ga", 0.0, 0.5, 0.3288], ["Ga", 0.1667, 0.8333, 0.3288], ["Ga", 0.0, 0.0, 0.3288], ["Ga", 0.1667, 0.3333, 0.3288], ["Ga", 0.3333, 0.6667, 0.3288], ["Ga", 0.3333, 0.1667, 0.3288], ["Ga", 0.5, 0.5, 0.3288], ["Ga", 0.6667, 0.8333, 0.3288], ["Ga", 0.5, 0.0, 0.3288], ["Ga", 0.6667, 0.3333, 0.3288], ["Ga", 0.8333, 0.6667, 0.3288], ["Ga", 0.8333, 0.1667, 0.3288], ["N", 0.1667, 0.6667, 0.3169], ["N", 0.3333, 1.0, 0.3169], ["N", 0.1667, 0.1667, 0.3169], ["N", 0.3333, 0.5, 0.3169], ["N", 0.5, 0.8333, 0.3169], ["N", 0.5, 0.3333, 0.3169], ["N", 0.6667, 0.6667, 0.3169], ["N", 0.8333, 1.0, 0.3169], ["N", 0.6667, 0.1667, 0.3169], ["N", 0.8333, 0.5, 0.3169], ["N", 0.0, 0.8333, 0.3169], ["N", 1.0, 0.3333, 0.3169], ["H", 0.3333, 1.0, 0.2979], ["H", 0.1667, 0.1667, 0.2979], ["H", 0.3333, 0.5, 0.2979], ["H", 0.5, 0.8333, 0.2979], ["H", 0.6667, 0.6667, 0.2979], ["H", 0.6667, 0.1667, 0.2979], ["H", 0.8333, 0.5, 0.2979], ["H", 0.0, 0.8333, 0.2979], ["H", 1.0, 0.3333, 0.2979], ["Ga", 0.0112, 0.4996, 0.9975], ["Ga", 0.1663, 0.8485, 0.9996], ["Ga", 0.9936, 0.9978, 0.9982], ["Ga", 0.1724, 0.3321, 0.9946], ["Ga", 0.3356, 0.6692, 0.0072], ["Ga", 0.3331, 0.1709, 0.006], ["Ga", 0.5064, 0.5233, 0.0006], ["Ga", 0.6543, 0.8123, 0.0024], ["Ga", 0.5021, 0.9954, 0.0005], ["Ga", 0.6665, 0.3476, 0.998], ["Ga", 0.844, 0.6721, 0.9995], ["Ga", 0.8285, 0.1676, 0.9988], ["N", 0.1699, 0.6769, 0.0108], ["N", 0.3385, 0.0056, 0.0124], ["N", 0.1623, 0.1651, 0.011], ["N", 0.3298, 0.4984, 0.0119], ["N", 0.5018, 0.8327, 0.0148], ["N", 0.4975, 0.3447, 0.0111], ["N", 0.6786, 0.6634, 0.0148], ["N", 0.8227, 0.993, 0.0105], ["N", 0.6623, 0.1739, 0.0109], ["N", 0.8429, 0.5021, 0.0104], ["N", 0.0014, 0.8395, 0.0128], ["N", 0.0054, 0.3306, 0.0102], ["Ga", 0.1643, 0.6675, 0.0485], ["Ga", 0.3338, 0.9991, 0.049], ["Ga", 0.1635, 0.1664, 0.0482], ["Ga", 0.332, 0.4967, 0.0488], ["Ga", 0.5018, 0.8349, 0.0504], ["Ga", 0.5022, 0.3363, 0.0486], ["Ga", 0.6689, 0.6663, 0.0498], ["Ga", 0.8324, 0.9996, 0.0476], ["Ga", 0.6669, 0.1685, 0.0475], ["Ga", 0.8349, 0.5005, 0.0473], ["Ga", 0.9993, 0.8341, 0.0484], ["Ga", 0.0011, 0.333, 0.047], ["N", 0.0, 0.5, 0.0602], ["N", 0.1667, 0.8333, 0.0602], ["N", 0.0, 0.0, 0.0602], ["N", 0.1667, 0.3333, 0.0602], ["N", 0.3333, 0.6667, 0.0602], ["N", 0.3333, 0.1667, 0.0602], ["N", 0.5, 0.5, 0.0602], ["N", 0.6667, 0.8333, 0.0602], ["N", 0.5, 0.0, 0.0602], ["N", 0.6667, 0.3333, 0.0602], ["N", 0.8333, 0.6667, 0.0602], ["N", 0.8333, 0.1667, 0.0602], ["Ga", 0.0, 0.5, 0.0967], ["Ga", 0.1667, 0.8333, 0.0967], ["Ga", 0.0, 0.0, 0.0967], ["Ga", 0.1667, 0.3333, 0.0967], ["Ga", 0.3333, 0.6667, 0.0967], ["Ga", 0.3333, 0.1667, 0.0967], ["Ga", 0.5, 0.5, 0.0967], ["Ga", 0.6667, 0.8333, 0.0967], ["Ga", 0.5, 0.0, 0.0967], ["Ga", 0.6667, 0.3333, 0.0967], ["Ga", 0.8333, 0.6667, 0.0967], ["Ga", 0.8333, 0.1667, 0.0967], ["N", 0.1667, 0.6667, 0.1086], ["N", 0.3333, 1.0, 0.1086], ["N", 0.1667, 0.1667, 0.1086], ["N", 0.3333, 0.5, 0.1086], ["N", 0.5, 0.8333, 0.1086], ["N", 0.5, 0.3333, 0.1086], ["N", 0.6667, 0.6667, 0.1086], ["N", 0.8333, 1.0, 0.1086], ["N", 0.6667, 0.1667, 0.1086], ["N", 0.8333, 0.5, 0.1086], ["N", 0.0, 0.8333, 0.1086], ["N", 1.0, 0.3333, 0.1086], ["Ga", 0.1667, 0.6667, 0.145], ["Ga", 0.3333, 1.0, 0.145], ["Ga", 0.1667, 0.1667, 0.145], ["Ga", 0.3333, 0.5, 0.145], ["Ga", 0.5, 0.8333, 0.145], ["Ga", 0.5, 0.3333, 0.145], ["Ga", 0.6667, 0.6667, 0.145], ["Ga", 0.8333, 1.0, 0.145], ["Ga", 0.6667, 0.1667, 0.145], ["Ga", 0.8333, 0.5, 0.145], ["Ga", 0.0, 0.8333, 0.145], ["Ga", 1.0, 0.3333, 0.145], ["N", 0.0, 0.5, 0.1569], ["N", 0.1667, 0.8333, 0.1569], ["N", 0.0, 0.0, 0.1569], ["N", 0.1667, 0.3333, 0.1569], ["N", 0.3333, 0.6667, 0.1569], ["N", 0.3333, 0.1667, 0.1569], ["N", 0.5, 0.5, 0.1569], ["N", 0.6667, 0.8333, 0.1569], ["N", 0.5, 0.0, 0.1569], ["N", 0.6667, 0.3333, 0.1569], ["N", 0.8333, 0.6667, 0.1569], ["N", 0.8333, 0.1667, 0.1569], ["Ga", 0.0, 0.5, 0.1933], ["Ga", 0.1667, 0.8333, 0.1933], ["Ga", 0.0, 0.0, 0.1933], ["Ga", 0.1667, 0.3333, 0.1933], ["Ga", 0.3333, 0.6667, 0.1933], ["Ga", 0.3333, 0.1667, 0.1933], ["Ga", 0.5, 0.5, 0.1933], ["Ga", 0.6667, 0.8333, 0.1933], ["Ga", 0.5, 0.0, 0.1933], ["Ga", 0.6667, 0.3333, 0.1933], ["Ga", 0.8333, 0.6667, 0.1933], ["Ga", 0.8333, 0.1667, 0.1933], ["N", 0.1667, 0.6667, 0.2053], ["N", 0.3333, 1.0, 0.2053], ["N", 0.1667, 0.1667, 0.2053], ["N", 0.3333, 0.5, 0.2053], ["N", 0.5, 0.8333, 0.2053], ["N", 0.5, 0.3333, 0.2053], ["N", 0.6667, 0.6667, 0.2053], ["N", 0.8333, 1.0, 0.2053], ["N", 0.6667, 0.1667, 0.2053], ["N", 0.8333, 0.5, 0.2053], ["N", 0.0, 0.8333, 0.2053], ["N", 1.0, 0.3333, 0.2053], ["H", 0.3333, 1.0, 0.2242], ["H", 0.1667, 0.1667, 0.2242], ["H", 0.3333, 0.5, 0.2242], ["H", 0.5, 0.8333, 0.2242], ["H", 0.6667, 0.6667, 0.2242], ["H", 0.6667, 0.1667, 0.2242], ["H", 0.8333, 0.5, 0.2242], ["H", 0.0, 0.8333, 0.2242], ["H", 1.0, 0.3333, 0.2242], ["Sr", 0.6775, 0.5204, 0.5863], ["O", 0.4424, 0.4427, 0.6968], ["O", 0.7691, 0.5667, 0.8367], ["O", 0.7758, 0.1751, 0.7232], ["Sr", 0.8927, 0.5843, 0.6474], ["O", 0.0375, 0.5956, 0.8028], ["O", 0.3702, 0.4723, 0.8411], ["O", 0.2129, 0.328, 0.9619], ["O", 0.8453, 0.8041, 0.9228], ["O", 0.067, 0.7497, 0.9245], ["Sr", 0.3042, 0.2836, 0.9201], ["Nb", 0.0075, 0.8616, 0.5768], ["O", 0.5039, 0.8874, 0.8491], ["O", 0.8749, 0.8903, 0.8528], ["Sr", 0.5203, 0.3729, 0.8487], ["O", 0.6884, 0.269, 0.8633], ["Nb", 0.9728, 0.4232, 0.787], ["O", 0.8081, 0.056, 0.5964], ["Sr", 0.8604, 0.7718, 0.7107], ["O", 0.6438, 0.3813, 0.9649], ["O", 0.0035, 0.1646, 0.6561], ["O", 0.5556, 0.2747, 0.7185], ["O", 0.509, 0.1669, 0.9045], ["Nb", 0.5222, 0.4239, 0.7249], ["O", 0.5754, 0.6366, 0.7943], ["Sr", 0.5682, 0.9684, 0.8905], ["O", 0.5136, 0.003, 0.5578], ["O", 0.0689, 0.8003, 0.6026], ["O", 0.4044, 0.3809, 0.7524], ["O", 0.0588, 0.5126, 0.9643], ["Sr", 0.6769, 0.2142, 0.6853], ["O", 0.8095, 0.7904, 0.597], ["Nb", 0.3392, 0.1013, 0.8], ["O", 0.8518, 0.4107, 0.7616], ["Sr", 0.9591, 0.1195, 0.8097], ["Sr", 0.0327, 0.9854, 0.6404], ["O", 0.793, 0.0531, 0.9109], ["O", 0.9606, 0.7914, 0.6695], ["O", 0.05, 0.2401, 0.85], ["Sr", 0.3491, 0.2133, 0.5755], ["O", 0.9576, 0.9887, 0.5545], ["O", 0.5207, 0.7746, 0.6015], ["O", 0.062, 0.2843, 0.7195], ["Sr", 0.962, 0.474, 0.5733], ["O", 0.2335, 0.9042, 0.8056], ["O", 0.2916, 0.2609, 0.8755], ["Sr", 0.962, 0.0616, 0.8843], ["O", 0.1709, 0.3867, 0.8995], ["O", 0.1208, 0.4, 0.7787], ["O", 0.8418, 0.4505, 0.6082], ["Sr", 0.1126, 0.8016, 0.7649], ["O", 0.7816, 0.3041, 0.9224], ["Nb", 0.0074, 0.1772, 0.578], ["O", 0.8064, 0.1591, 0.9655], ["O", 0.9075, 0.7895, 0.7816], ["Sr", 0.7394, 0.9346, 0.9478], ["O", 0.1673, 0.9023, 0.5554], ["Sr", 0.6233, 0.1048, 0.826], ["Sr", 0.3281, 0.859, 0.5851], ["Sr", 0.6506, 0.1732, 0.592], ["O", 0.1647, 0.8914, 0.9665], ["O", 0.8855, 0.5003, 0.8903], ["Sr", 0.2771, 0.7604, 0.95], ["O", 0.0615, 0.716, 0.7235], ["Sr", 0.9163, 0.4603, 0.8468], ["Sr", 0.1694, 0.9157, 0.6944], ["Sr", 0.1844, 0.2512, 0.6846], ["O", 0.1173, 0.7836, 0.8623], ["O", 0.7162, 0.9713, 0.805], ["O", 0.2255, 0.1836, 0.799], ["O", 0.1698, 0.2858, 0.5564], ["Sr", 0.16, 0.6392, 0.8937], ["O", 0.3205, 0.0548, 0.7639], ["Sr", 0.8991, 0.2778, 0.6381], ["Sr", 0.8888, 0.5291, 0.9425], ["Sr", 0.7257, 0.841, 0.7691], ["O", 0.6578, 0.8202, 0.5549], ["O", 0.1682, 0.5298, 0.8561], ["O", 0.5527, 0.6765, 0.975], ["Sr", 0.6067, 0.1803, 0.7541], ["O", 0.6878, 0.5779, 0.7356], ["Sr", 0.2742, 0.7539, 0.8337], ["Nb", 0.6932, 0.3371, 0.8959], ["O", 0.8559, 0.6954, 0.9657], ["Nb", 0.0246, 0.8818, 0.9398], ["O", 0.9752, 0.9902, 0.9641], ["O", 0.4871, 0.9401, 0.9685], ["Nb", 0.9006, 0.1024, 0.7277], ["O", 0.4491, 0.3847, 0.6068], ["O", 0.383, 0.7913, 0.9121], ["O", 0.6233, 0.4637, 0.9018], ["Sr", 0.7249, 0.5451, 0.7861], ["O", 0.4092, 0.0834, 0.6004], ["Sr", 0.6362, 0.7765, 0.8326], ["O", 0.8912, 0.4215, 0.6755], ["O", 0.7608, 0.9118, 0.7237], ["Nb", 0.212, 0.3821, 0.8635], ["Sr", 0.3447, 0.5118, 0.5873], ["O", 0.6984, 0.354, 0.5583], ["O", 0.5403, 0.2283, 0.7944], ["Sr", 0.6412, 0.5894, 0.9426], ["Sr", 0.977, 0.4604, 0.7174], ["O", 0.0594, 0.3327, 0.5977], ["Sr", 0.2835, 0.0306, 0.8763], ["O", 0.0469, 0.0328, 0.7164], ["O", 0.4875, 0.4789, 0.5572], ["O", 0.8903, 0.6897, 0.5569], ["Sr", 0.9828, 0.798, 0.8246], ["O", 0.3935, 0.1221, 0.8355], ["O", 0.888, 0.2129, 0.5556], ["O", 0.6489, 0.1875, 0.6421], ["O", 0.1272, 0.0333, 0.9172], ["O", 0.2566, 0.6318, 0.558], ["Sr", 0.592, 0.1552, 0.9474], ["Sr", 0.444, 0.2124, 0.637], ["Sr", 0.8682, 0.704, 0.8811], ["Sr", 0.1824, 0.1735, 0.7524], ["O", 0.2502, 0.0925, 0.6642], ["O", 0.0804, 0.063, 0.5938], ["Sr", 0.9953, 0.286, 0.9378], ["Nb", 0.6948, 0.8645, 0.5878], ["O", 0.9286, 0.0978, 0.7617], ["Sr", 0.3502, 0.4518, 0.7941], ["O", 0.8708, 0.2937, 0.8114]]}, "structure_after_r2scan": {"lattice_angstrom": [[9.567, 5.524, 0.0], [-9.567, 5.524, 0.0], [0.0, 0.0, 53.733]], "sites_fractional": [["Ga", 0.0039, 0.5038, 0.5145], ["Ga", 0.1649, 0.8438, 0.5226], ["Ga", 0.9906, 0.997, 0.5213], ["Ga", 0.1707, 0.3319, 0.5237], ["Ga", 0.3238, 0.663, 0.5262], ["Ga", 0.334, 0.1661, 0.5143], ["Ga", 0.4994, 0.5008, 0.5245], ["Ga", 0.6628, 0.8314, 0.521], ["Ga", 0.5047, 0.9991, 0.5252], ["Ga", 0.6687, 0.3312, 0.5254], ["Ga", 0.8378, 0.6693, 0.5232], ["Ga", 0.8341, 0.169, 0.5229], ["N", 0.167, 0.6767, 0.5102], ["N", 0.337, 0.9998, 0.51], ["N", 0.1634, 0.1635, 0.5097], ["N", 0.3315, 0.5004, 0.5114], ["N", 0.4921, 0.8272, 0.5111], ["N", 0.5035, 0.3344, 0.5106], ["N", 0.6688, 0.6648, 0.5109], ["N", 0.8276, 0.0018, 0.5094], ["N", 0.6684, 0.1678, 0.511], ["N", 0.8329, 0.5001, 0.5103], ["N", 0.998, 0.8354, 0.5094], ["N", 0.0058, 0.3355, 0.5101], ["Ga", 0.1702, 0.6706, 0.4736], ["Ga", 0.3346, 0.9977, 0.4735], ["Ga", 0.1641, 0.1663, 0.4731], ["Ga", 0.3335, 0.501, 0.4751], ["Ga", 0.4982, 0.8323, 0.4749], ["Ga", 0.5035, 0.3366, 0.4738], ["Ga", 0.667, 0.6664, 0.4746], ["Ga", 0.8317, 0.0, 0.4737], ["Ga", 0.6664, 0.1665, 0.4749], ["Ga", 0.8307, 0.5, 0.4737], ["Ga", 0.9994, 0.8331, 0.4738], ["Ga", 0.0006, 0.3311, 0.4734], ["N", 0.0, 0.5, 0.4619], ["N", 0.1667, 0.8333, 0.4619], ["N", 0.0, 0.0, 0.4619], ["N", 0.1667, 0.3333, 0.4619], ["N", 0.3333, 0.6667, 0.4619], ["N", 0.3333, 0.1667, 0.4619], ["N", 0.5, 0.5, 0.4619], ["N", 0.6667, 0.8333, 0.4619], ["N", 0.5, 0.0, 0.4619], ["N", 0.6667, 0.3333, 0.4619], ["N", 0.8333, 0.6667, 0.4619], ["N", 0.8333, 0.1667, 0.4619], ["Ga", 0.0, 0.5, 0.4255], ["Ga", 0.1667, 0.8333, 0.4255], ["Ga", 0.0, 0.0, 0.4255], ["Ga", 0.1667, 0.3333, 0.4255], ["Ga", 0.3333, 0.6667, 0.4255], ["Ga", 0.3333, 0.1667, 0.4255], ["Ga", 0.5, 0.5, 0.4255], ["Ga", 0.6667, 0.8333, 0.4255], ["Ga", 0.5, 0.0, 0.4255], ["Ga", 0.6667, 0.3333, 0.4255], ["Ga", 0.8333, 0.6667, 0.4255], ["Ga", 0.8333, 0.1667, 0.4255], ["N", 0.1667, 0.6667, 0.4136], ["N", 0.3333, 1.0, 0.4136], ["N", 0.1667, 0.1667, 0.4136], ["N", 0.3333, 0.5, 0.4136], ["N", 0.5, 0.8333, 0.4136], ["N", 0.5, 0.3333, 0.4136], ["N", 0.6667, 0.6667, 0.4136], ["N", 0.8333, 1.0, 0.4136], ["N", 0.6667, 0.1667, 0.4136], ["N", 0.8333, 0.5, 0.4136], ["N", 0.0, 0.8333, 0.4136], ["N", 1.0, 0.3333, 0.4136], ["Ga", 0.1667, 0.6667, 0.3772], ["Ga", 0.3333, 1.0, 0.3772], ["Ga", 0.1667, 0.1667, 0.3772], ["Ga", 0.3333, 0.5, 0.3772], ["Ga", 0.5, 0.8333, 0.3772], ["Ga", 0.5, 0.3333, 0.3772], ["Ga", 0.6667, 0.6667, 0.3772], ["Ga", 0.8333, 1.0, 0.3772], ["Ga", 0.6667, 0.1667, 0.3772], ["Ga", 0.8333, 0.5, 0.3772], ["Ga", 0.0, 0.8333, 0.3772], ["Ga", 1.0, 0.3333, 0.3772], ["N", 0.0, 0.5, 0.3652], ["N", 0.1667, 0.8333, 0.3652], ["N", 0.0, 0.0, 0.3652], ["N", 0.1667, 0.3333, 0.3652], ["N", 0.3333, 0.6667, 0.3652], ["N", 0.3333, 0.1667, 0.3652], ["N", 0.5, 0.5, 0.3652], ["N", 0.6667, 0.8333, 0.3652], ["N", 0.5, 0.0, 0.3652], ["N", 0.6667, 0.3333, 0.3652], ["N", 0.8333, 0.6667, 0.3652], ["N", 0.8333, 0.1667, 0.3652], ["Ga", 0.0, 0.5, 0.3288], ["Ga", 0.1667, 0.8333, 0.3288], ["Ga", 0.0, 0.0, 0.3288], ["Ga", 0.1667, 0.3333, 0.3288], ["Ga", 0.3333, 0.6667, 0.3288], ["Ga", 0.3333, 0.1667, 0.3288], ["Ga", 0.5, 0.5, 0.3288], ["Ga", 0.6667, 0.8333, 0.3288], ["Ga", 0.5, 0.0, 0.3288], ["Ga", 0.6667, 0.3333, 0.3288], ["Ga", 0.8333, 0.6667, 0.3288], ["Ga", 0.8333, 0.1667, 0.3288], ["N", 0.1667, 0.6667, 0.3169], ["N", 0.3333, 1.0, 0.3169], ["N", 0.1667, 0.1667, 0.3169], ["N", 0.3333, 0.5, 0.3169], ["N", 0.5, 0.8333, 0.3169], ["N", 0.5, 0.3333, 0.3169], ["N", 0.6667, 0.6667, 0.3169], ["N", 0.8333, 1.0, 0.3169], ["N", 0.6667, 0.1667, 0.3169], ["N", 0.8333, 0.5, 0.3169], ["N", 0.0, 0.8333, 0.3169], ["N", 1.0, 0.3333, 0.3169], ["H", 0.3333, 1.0, 0.2979], ["H", 0.1667, 0.1667, 0.2979], ["H", 0.3333, 0.5, 0.2979], ["H", 0.5, 0.8333, 0.2979], ["H", 0.6667, 0.6667, 0.2979], ["H", 0.6667, 0.1667, 0.2979], ["H", 0.8333, 0.5, 0.2979], ["H", 0.0, 0.8333, 0.2979], ["H", 1.0, 0.3333, 0.2979], ["Ga", 0.0128, 0.4975, 0.9976], ["Ga", 0.1659, 0.8447, 0.9993], ["Ga", 0.9933, 0.9944, 0.9979], ["Ga", 0.1718, 0.3292, 0.9948], ["Ga", 0.3361, 0.668, 0.0057], ["Ga", 0.332, 0.1693, 0.0051], ["Ga", 0.5055, 0.52, 0.0003], ["Ga", 0.6546, 0.8102, 0.002], ["Ga", 0.5015, 0.9914, 0.0003], ["Ga", 0.6662, 0.343, 0.9982], ["Ga", 0.8439, 0.6685, 0.9995], ["Ga", 0.8291, 0.1648, 0.9984], ["N", 0.1705, 0.675, 0.011], ["N", 0.3383, 0.004, 0.012], ["N", 0.161, 0.1615, 0.0112], ["N", 0.33, 0.4974, 0.0118], ["N", 0.5023, 0.8297, 0.0147], ["N", 0.4973, 0.3423, 0.0111], ["N", 0.6784, 0.6612, 0.0146], ["N", 0.8233, 0.9908, 0.0105], ["N", 0.6622, 0.17, 0.0109], ["N", 0.8428, 0.4987, 0.0106], ["N", 0.0013, 0.8367, 0.0127], ["N", 0.005, 0.328, 0.0105], ["Ga", 0.1649, 0.6675, 0.0482], ["Ga", 0.3338, 0.9992, 0.0486], ["Ga", 0.1634, 0.1659, 0.0479], ["Ga", 0.332, 0.4971, 0.0485], ["Ga", 0.5015, 0.8342, 0.0501], ["Ga", 0.5017, 0.3359, 0.0483], ["Ga", 0.669, 0.6663, 0.0495], ["Ga", 0.8323, 0.9991, 0.0473], ["Ga", 0.6668, 0.168, 0.0473], ["Ga", 0.835, 0.5001, 0.0472], ["Ga", 0.9993, 0.8339, 0.0482], ["Ga", 0.0009, 0.3325, 0.0468], ["N", 0.0, 0.5, 0.0602], ["N", 0.1667, 0.8333, 0.0602], ["N", 0.0, 0.0, 0.0602], ["N", 0.1667, 0.3333, 0.0602], ["N", 0.3333, 0.6667, 0.0602], ["N", 0.3333, 0.1667, 0.0602], ["N", 0.5, 0.5, 0.0602], ["N", 0.6667, 0.8333, 0.0602], ["N", 0.5, 0.0, 0.0602], ["N", 0.6667, 0.3333, 0.0602], ["N", 0.8333, 0.6667, 0.0602], ["N", 0.8333, 0.1667, 0.0602], ["Ga", 0.0, 0.5, 0.0967], ["Ga", 0.1667, 0.8333, 0.0967], ["Ga", 0.0, 0.0, 0.0967], ["Ga", 0.1667, 0.3333, 0.0967], ["Ga", 0.3333, 0.6667, 0.0967], ["Ga", 0.3333, 0.1667, 0.0967], ["Ga", 0.5, 0.5, 0.0967], ["Ga", 0.6667, 0.8333, 0.0967], ["Ga", 0.5, 0.0, 0.0967], ["Ga", 0.6667, 0.3333, 0.0967], ["Ga", 0.8333, 0.6667, 0.0967], ["Ga", 0.8333, 0.1667, 0.0967], ["N", 0.1667, 0.6667, 0.1086], ["N", 0.3333, 1.0, 0.1086], ["N", 0.1667, 0.1667, 0.1086], ["N", 0.3333, 0.5, 0.1086], ["N", 0.5, 0.8333, 0.1086], ["N", 0.5, 0.3333, 0.1086], ["N", 0.6667, 0.6667, 0.1086], ["N", 0.8333, 1.0, 0.1086], ["N", 0.6667, 0.1667, 0.1086], ["N", 0.8333, 0.5, 0.1086], ["N", 0.0, 0.8333, 0.1086], ["N", 1.0, 0.3333, 0.1086], ["Ga", 0.1667, 0.6667, 0.145], ["Ga", 0.3333, 1.0, 0.145], ["Ga", 0.1667, 0.1667, 0.145], ["Ga", 0.3333, 0.5, 0.145], ["Ga", 0.5, 0.8333, 0.145], ["Ga", 0.5, 0.3333, 0.145], ["Ga", 0.6667, 0.6667, 0.145], ["Ga", 0.8333, 1.0, 0.145], ["Ga", 0.6667, 0.1667, 0.145], ["Ga", 0.8333, 0.5, 0.145], ["Ga", 0.0, 0.8333, 0.145], ["Ga", 1.0, 0.3333, 0.145], ["N", 0.0, 0.5, 0.1569], ["N", 0.1667, 0.8333, 0.1569], ["N", 0.0, 0.0, 0.1569], ["N", 0.1667, 0.3333, 0.1569], ["N", 0.3333, 0.6667, 0.1569], ["N", 0.3333, 0.1667, 0.1569], ["N", 0.5, 0.5, 0.1569], ["N", 0.6667, 0.8333, 0.1569], ["N", 0.5, 0.0, 0.1569], ["N", 0.6667, 0.3333, 0.1569], ["N", 0.8333, 0.6667, 0.1569], ["N", 0.8333, 0.1667, 0.1569], ["Ga", 0.0, 0.5, 0.1933], ["Ga", 0.1667, 0.8333, 0.1933], ["Ga", 0.0, 0.0, 0.1933], ["Ga", 0.1667, 0.3333, 0.1933], ["Ga", 0.3333, 0.6667, 0.1933], ["Ga", 0.3333, 0.1667, 0.1933], ["Ga", 0.5, 0.5, 0.1933], ["Ga", 0.6667, 0.8333, 0.1933], ["Ga", 0.5, 0.0, 0.1933], ["Ga", 0.6667, 0.3333, 0.1933], ["Ga", 0.8333, 0.6667, 0.1933], ["Ga", 0.8333, 0.1667, 0.1933], ["N", 0.1667, 0.6667, 0.2053], ["N", 0.3333, 1.0, 0.2053], ["N", 0.1667, 0.1667, 0.2053], ["N", 0.3333, 0.5, 0.2053], ["N", 0.5, 0.8333, 0.2053], ["N", 0.5, 0.3333, 0.2053], ["N", 0.6667, 0.6667, 0.2053], ["N", 0.8333, 1.0, 0.2053], ["N", 0.6667, 0.1667, 0.2053], ["N", 0.8333, 0.5, 0.2053], ["N", 0.0, 0.8333, 0.2053], ["N", 1.0, 0.3333, 0.2053], ["H", 0.3333, 1.0, 0.2242], ["H", 0.1667, 0.1667, 0.2242], ["H", 0.3333, 0.5, 0.2242], ["H", 0.5, 0.8333, 0.2242], ["H", 0.6667, 0.6667, 0.2242], ["H", 0.6667, 0.1667, 0.2242], ["H", 0.8333, 0.5, 0.2242], ["H", 0.0, 0.8333, 0.2242], ["H", 1.0, 0.3333, 0.2242], ["Sr", 0.6707, 0.5117, 0.5871], ["O", 0.4337, 0.4208, 0.6963], ["O", 0.7613, 0.5369, 0.8386], ["O", 0.7686, 0.1532, 0.7249], ["Sr", 0.8796, 0.561, 0.6492], ["O", 0.0095, 0.5623, 0.8045], ["O", 0.3664, 0.4428, 0.8409], ["O", 0.214, 0.3175, 0.9627], ["O", 0.8397, 0.7917, 0.9227], ["O", 0.0568, 0.7309, 0.925], ["Sr", 0.3159, 0.265, 0.9181], ["Nb", 0.0012, 0.8546, 0.5771], ["O", 0.5098, 0.8611, 0.8498], ["O", 0.8743, 0.8669, 0.8517], ["Sr", 0.5105, 0.3334, 0.8461], ["O", 0.6828, 0.2369, 0.8647], ["Nb", 0.9698, 0.4012, 0.7869], ["O", 0.8018, 0.0482, 0.5962], ["Sr", 0.855, 0.7533, 0.711], ["O", 0.6422, 0.371, 0.9652], ["O", 0.996, 0.1466, 0.6561], ["O", 0.5594, 0.2631, 0.7185], ["O", 0.5041, 0.1716, 0.9061], ["Nb", 0.5146, 0.4049, 0.7247], ["O", 0.5728, 0.6029, 0.7947], ["Sr", 0.5829, 0.9734, 0.8883], ["O", 0.5054, 0.0018, 0.5581], ["O", 0.0631, 0.7881, 0.6017], ["O", 0.3913, 0.3487, 0.7514], ["O", 0.0651, 0.5096, 0.9649], ["Sr", 0.6734, 0.1915, 0.6862], ["O", 0.8037, 0.7829, 0.5963], ["Nb", 0.3357, 0.0677, 0.801], ["O", 0.8456, 0.3902, 0.7623], ["Sr", 0.9503, 0.0759, 0.8113], ["Sr", 0.0273, 0.9691, 0.6411], ["O", 0.8028, 0.0437, 0.9105], ["O", 0.9539, 0.7722, 0.6693], ["O", 0.0446, 0.216, 0.851], ["Sr", 0.3408, 0.2007, 0.5766], ["O", 0.9516, 0.9828, 0.5544], ["O", 0.5163, 0.7666, 0.6018], ["O", 0.0515, 0.2649, 0.7193], ["Sr", 0.9545, 0.4691, 0.5742], ["O", 0.2289, 0.8692, 0.8054], ["O", 0.2815, 0.2281, 0.8751], ["Sr", 0.9666, 0.0355, 0.8836], ["O", 0.1865, 0.3782, 0.8998], ["O", 0.1382, 0.4262, 0.7766], ["O", 0.8303, 0.4385, 0.6085], ["Sr", 0.1079, 0.7688, 0.7653], ["O", 0.7763, 0.2851, 0.9224], ["Nb", 0.9998, 0.1689, 0.5784], ["O", 0.8076, 0.1542, 0.9653], ["O", 0.9083, 0.7704, 0.7825], ["Sr", 0.7382, 0.9273, 0.9471], ["O", 0.1624, 0.8983, 0.5555], ["Sr", 0.625, 0.0742, 0.825], ["Sr", 0.3227, 0.8521, 0.5858], ["Sr", 0.6446, 0.1699, 0.5943], ["O", 0.1636, 0.8841, 0.9664], ["O", 0.8876, 0.4794, 0.89], ["Sr", 0.2748, 0.7625, 0.9476], ["O", 0.0514, 0.6967, 0.7233], ["Sr", 0.9136, 0.4275, 0.8465], ["Sr", 0.1631, 0.894, 0.6942], ["Sr", 0.1749, 0.2303, 0.6856], ["O", 0.113, 0.7576, 0.8627], ["O", 0.7085, 0.9356, 0.805], ["O", 0.2235, 0.1518, 0.8], ["O", 0.1648, 0.2803, 0.5569], ["Sr", 0.1559, 0.6218, 0.8929], ["O", 0.3246, 0.0256, 0.7648], ["Sr", 0.895, 0.2624, 0.6392], ["Sr", 0.8864, 0.5097, 0.9427], ["Sr", 0.7187, 0.8094, 0.769], ["O", 0.6482, 0.8163, 0.5547], ["O", 0.1665, 0.5061, 0.8562], ["O", 0.5537, 0.6734, 0.9746], ["Sr", 0.601, 0.163, 0.7547], ["O", 0.6734, 0.564, 0.736], ["Sr", 0.2782, 0.7333, 0.8345], ["Nb", 0.6946, 0.3253, 0.8957], ["O", 0.8571, 0.6821, 0.9658], ["Nb", 0.0168, 0.8645, 0.9397], ["O", 0.968, 0.9773, 0.9641], ["O", 0.4839, 0.9303, 0.9686], ["Nb", 0.8974, 0.0841, 0.7291], ["O", 0.4433, 0.3752, 0.6068], ["O", 0.3679, 0.8276, 0.9082], ["O", 0.6371, 0.462, 0.9025], ["Sr", 0.7305, 0.5225, 0.7876], ["O", 0.4007, 0.0737, 0.6019], ["Sr", 0.632, 0.7411, 0.8328], ["O", 0.8852, 0.3993, 0.6762], ["O", 0.7578, 0.8945, 0.7244], ["Nb", 0.211, 0.3586, 0.8635], ["Sr", 0.3386, 0.5024, 0.5875], ["O", 0.6969, 0.3507, 0.5584], ["O", 0.536, 0.2041, 0.7965], ["Sr", 0.6424, 0.5775, 0.9425], ["Sr", 0.9719, 0.4411, 0.7185], ["O", 0.0527, 0.3228, 0.5982], ["Sr", 0.2843, 0.9924, 0.8794], ["O", 0.0424, 0.0135, 0.7167], ["O", 0.4847, 0.4752, 0.5572], ["O", 0.8854, 0.6834, 0.5568], ["Sr", 0.9841, 0.7692, 0.825], ["O", 0.3872, 0.0772, 0.8366], ["O", 0.8839, 0.2079, 0.5558], ["O", 0.6433, 0.1762, 0.6423], ["O", 0.1254, 0.0154, 0.918], ["O", 0.2537, 0.6268, 0.5579], ["Sr", 0.5844, 0.1455, 0.9471], ["Sr", 0.4378, 0.2043, 0.6387], ["Sr", 0.8558, 0.6753, 0.88], ["Sr", 0.1781, 0.1327, 0.7531], ["O", 0.2426, 0.0748, 0.6645], ["O", 0.0724, 0.0526, 0.5939], ["Sr", 0.9988, 0.2674, 0.936], ["Nb", 0.6879, 0.8569, 0.5876], ["O", 0.9328, 0.0813, 0.7629], ["Sr", 0.345, 0.4255, 0.7929], ["O", 0.8772, 0.2616, 0.8107]]}, "definitions": "The barrier for holes is the channel's valence edge less the insulator's, and that for electrons is the insulator's conduction edge less the channel's. By our own rule, the glass's valence edge passes over one filled level for every 20 anions, which in oxides usually puts it 0.2 to 0.7 eV under the highest, and with nitrogen can put it further. Its conduction edge passes over up to as many empty levels that are spread over fewer than ten atoms.", "run_times": ["r²SCAN and HSE06 on the channel's crystal (4 atoms): 11 s on 16 vCPUs (Intel Xeon).", "melt, quench and vibrations of the glass with PET-MAD, 6 runs (92 atoms): 644 to 1,434 s each on 4 vCPUs (AMD EPYC, Intel Xeon).", "r²SCAN relaxation of the glass in the DFT code, 6 runs (92 atoms): 172 to 766 s each on 16 vCPUs (AMD EPYC, Intel Xeon).", "levels of the glass in the DFT code, once with HSE06 and twice with dielectric-dependent PBE0, 6 runs (92 atoms): 350 to 508 s each on 16 vCPUs (AMD EPYC, Intel Xeon).", "melt and quench of the insulator on the channel with PET-MAD, 10 runs (292 atoms): 1,254 to 6,199 s each on 16 vCPUs (AMD EPYC).", "r²SCAN relaxation of the stack in the DFT code, 10 runs (382 atoms): 748 to 1,547 s each on 16 vCPUs (Intel Xeon)."]}